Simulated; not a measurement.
{"formula": "Ti3SiN4", "space_group": "Pm-3m", "property": "phonon-limited electrical resistivity", "method": {"name": "An attempt at harmonic phonons and their coupling to the electrons by linear response in r²SCAN, without spin–orbit coupling", "program": "dft", "known_error": "In our tests, several metals that have been made had an imaginary phonon in PBEsol, and of the 48 that didn't, three had one in r²SCAN."}, "notes": ["The run wasn't on the structure given, but on the one to which it relaxes again in r²SCAN without moments."], "caution": "The crystal's structure or ground state is in some doubt; see the notes after the results.", "structure": {"cell": {"a": 4.228}, "sites": [["Ti", "3c", 0, 0.5, 0.5], ["Si", "1a", 0, 0, 0], ["N", "1b", 0.5, 0.5, 0.5], ["N", "3d", 0.5, 0, 0]], "relaxed_in": "r²SCAN", "starting_structure": "an ordered model of a disordered alloy, made by putting other elements into a structure from the Materials Project or the Crystallography Open Database and relaxing it with the learned potential PET-OMat"}, "values": {"resistivity_300K_microohm_cm": null}, "ground_state": {"method": "r²SCAN", "program": "dft", "energy_above_hull_meV_per_atom": 467, "magnetic_order": "antiferromagnetic", "kind_of_order_is_decided_in_this_method": false}, "notes_on_the_results": {"notes": ["No value is given. The ground state has moments, which a run in PBEsol didn't keep, and this calculation is of the crystal without them.", "In r²SCAN it has an imaginary harmonic phonon, of 43.7i meV at Γ. The crystal may distort, or be held by its atoms' own motion, or the functional may be wrong. Over the three modes of that frequency, N has 76% of the atoms' mean square displacement and Si 24%. Of the mean square motion between N and its nearest neighbours (Ti and Si), 48% is along the bonds and the rest across them. The run stops at the first phonon past about 2.5i meV, so any that it hadn't reached may be more strongly imaginary.", "The remaining notes are on the crystal's structure and ground state.", "The magnetic order is undecided, since the lowest states are too close to rank with confidence. Only some starts reach its moments, and DFT often gives such a metal moments that the real one lacks, so this one's may not be real."]}, "run_times": {"this_property": ["r²SCAN single point, 2 runs (8 atoms): 4 s (128 k-points) and 4 s (1,372 k-points) on 4 vCPUs (AMD EPYC).", "r²SCAN relaxation (8 atoms, 500 k-points, 5 steps): 7 s on 4 vCPUs (AMD EPYC).", "r²SCAN DFPT electron–phonon coupling with its ground state, Boltzmann resistivity and Eliashberg equations, stopped early after an imaginary phonon (8 atoms, 9×9×9 k-mesh, 3×3×3 q-mesh): 2.3 min on 16 vCPUs (AMD EPYC).", "Together these used 38 vCPU-minutes."]}}